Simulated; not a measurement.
{"formula": "Cs2Al2ZrMo6O24", "space_group": "P-1", "property": "relaxed structure and formation energy", "method": {"name": "r²SCAN", "program": "dft", "known_error": "On oxides and halides in our tests, it missed measured formation enthalpies by 0.07 eV per atom and volumes by 1% on average. Its competing phases and elements may have used any of our builds. Put on one zero, their energies agreed within 0.13 meV per atom in nine of ten, but about one magnetic run in fifty ended in another state."}, "notes": ["The hull is built from a list of measured and predicted phases of these elements, in the same method. Most of those were relaxed by a learned potential and then loosely by DFT, which in a few left the potential's cell as it was.", "In our tests the cohesive energies of 22 transition metals missed by 0.4 eV per atom on average, and a compound carries its elements' errors in proportion.", "A label such as Al1 counts that element's sites, in the structure's order.", "Our list of phases has no other structure of this formula, so none was compared.", "The relaxed crystal is itself among the listed phases, one from the Materials Project.", "In a wide-gap oxide of Ti, V, Nb, Ta, Mo or W, the gap in r²SCAN is typically 0 to 15% below the measured edge of absorption, by our tests."], "structure": {"cell": {"a": 8.394, "b": 8.399, "c": 8.642, "alpha": 99, "beta": 99.11, "gamma": 99.37}, "sites": [["Cs", "2i", 0.1739, 0.6711, 0.6778], ["Al", "1a", 0, 0, 0], ["Al", "1e", 0.5, 0.5, 0], ["Zr", "1f", 0.5, 0, 0.5], ["Mo", "2i", 0.2042, 0.7226, 0.1572], ["Mo", "2i", 0.221, 0.19, 0.7248], ["Mo", "2i", 0.3152, 0.2936, 0.2624], ["O", "2i", 0.0235, 0.6004, 0.1686], ["O", "2i", 0.0978, 0.216, 0.5562], ["O", "2i", 0.1077, 0.0919, 0.851], ["O", "2i", 0.1229, 0.1687, 0.1679], ["O", "2i", 0.16, 0.8676, 0.0346], ["O", "2i", 0.281, 0.4729, 0.3647], ["O", "2i", 0.3009, 0.8369, 0.3539], ["O", "2i", 0.3359, 0.611, 0.0636], ["O", "2i", 0.3467, 0.3831, 0.8177], ["O", "2i", 0.3527, 0.0499, 0.667], ["O", "2i", 0.4336, 0.1917, 0.3953], ["O", "2i", 0.4351, 0.336, 0.1171]], "relaxed_in": "r²SCAN", "before_relaxation": {"source": "a calculated one from the Materials Project", "space_group": "P-1", "cell": {"a": 8.637, "b": 8.642, "c": 8.822, "alpha": 99.13, "beta": 98.96, "gamma": 99.56}, "sites": [["Cs", "2i", 0.1726, 0.673, 0.6779], ["Al", "1a", 0, 0, 0], ["Al", "1e", 0.5, 0.5, 0], ["Zr", "1f", 0.5, 0, 0.5], ["Mo", "2i", 0.2096, 0.7226, 0.1603], ["Mo", "2i", 0.2239, 0.1805, 0.7287], ["Mo", "2i", 0.3193, 0.2891, 0.2615], ["O", "2i", 0.0385, 0.597, 0.1814], ["O", "2i", 0.105, 0.2107, 0.5621], ["O", "2i", 0.1066, 0.0733, 0.845], ["O", "2i", 0.1297, 0.1716, 0.1556], ["O", "2i", 0.1535, 0.8648, 0.0415], ["O", "2i", 0.2848, 0.456, 0.3793], ["O", "2i", 0.3104, 0.83, 0.357], ["O", "2i", 0.339, 0.6139, 0.0625], ["O", "2i", 0.3431, 0.371, 0.8312], ["O", "2i", 0.356, 0.0465, 0.667], ["O", "2i", 0.4303, 0.1754, 0.3825], ["O", "2i", 0.4481, 0.3499, 0.1298]]}}, "values": {"formation_energy_eV_per_atom": -2.482, "energy_above_hull_meV_per_atom": 0, "cohesive_energy_eV_per_atom": 5.8, "band_gap_eV": 3.99, "gap_is_direct": false, "least_direct_gap_eV": 4.0, "density_g_per_cm3": 3.9, "volume_Å3_per_atom": 16.66, "magnetic_order": "none", "dimensions_of_bonding": 3, "is_polar": false, "nearest_neighbours_Å": {"Mo–O": 1.71, "Al–O": 1.88, "Zr–O": 2.08, "Cs–O": 3.17}, "neighbours": {"Cs": "14 O at 3.17 to 3.78 Å [1 more O at 4.30 Å]", "Al1 and Al2": "6 O at 1.88 to 1.90 Å [AlO₆ octahedron]", "Zr": "6 O at 2.08 Å [ZrO₆ octahedron]", "Mo1, Mo2 and Mo3": "4 O at 1.71 to 1.81 Å [MoO₄ tetrahedron, angles 104 to 115°]", "O1": "1 Mo at 1.71 Å and 1 Cs at 3.18 Å", "O2 and O6": "1 Mo at 1.71 Å and 2 Cs (1 at 3.17 to 3.28 and 1 at 3.72 to 3.75 Å)", "O3": "1 Mo at 1.77 Å and 1 Al at 1.88 Å (Mo–O–Al 175°)", "O4, O5, O8, O9 and O12": "1 Mo at 1.77 to 1.78 Å, 1 Al at 1.89 to 1.90 Å (Mo–O–Al 138 to 170°) and 1 Cs at 3.29 to 3.54 Å", "O7, O10 and O11": "1 Mo at 1.81 Å, 1 Zr at 2.08 Å (Mo–O–Zr 141 to 158°) and 1 Cs at 3.31 to 3.55 Å"}, "shortest_distances_of_other_pairs_Å": {"Al–Mo": 3.43, "Zr–Mo": 3.67}, "lowest_mixture_of_other_formulas": [{"formula": "CsAlMo2O8", "space_group": "P-3m1", "share_of_atoms": 0.686, "formation_energy_eV_per_atom": -2.452, "structure_is_from": "the Materials Project"}, {"formula": "ZrMo2O8", "space_group": "C2/c", "share_of_atoms": 0.314, "formation_energy_eV_per_atom": -2.535, "structure_is_from": "the Materials Project"}], "energy_above_that_mixture_meV_per_atom": -5}, "notes_on_the_results": {"notes": ["DFT reaches this structure both by itself and after a learned potential has taken the relaxation's first steps. No distortion of lower symmetry was looked for, except any that an order of spins or orbitals brings, so the crystal may be unstable against one.", "Through its 6 O, each Al shares corners with 6 Mo. Through its 6 O, Zr shares corners with 6 Mo. Through its 4 O, each Mo shares corners with 2 Al and 1 Zr. That count leaves out Cs.", "The formation energy is relative to bcc Cs, fcc Al, ω-Zr (lower in r²SCAN than its usual form), bcc Mo and O₂ molecules.", "No moments survive from a start with parallel spins.", "The band gap is indirect, from the zone-boundary point k = (0, 0, 0.5) to Γ. The least direct gap lies at Γ. Here k is in the reciprocal axes of the conventional cell."]}, "run_times": {"relaxation_and_ground_state": ["The learned potential PET-MAD, first guess at the structure, which DFT may not use (35 atoms): 18 s on 4 vCPUs (AMD EPYC).", "r²SCAN single point, 3 runs (35 atoms): from 14 s (18 k-points, spin-polarised) to 36 s (75 k-points) on 16 vCPUs (Intel Xeon), summing to 68 s.", "r²SCAN relaxation, 2 runs (35 atoms, 18 k-points): 28 s (6 steps) and 30 s (7 steps) on 16 vCPUs (Intel Xeon).", "r²SCAN single point with band energies, 2 runs (35 atoms, 18 k-points): 13 s (bands at 44 k-points) and 69 s (bands at 93 k-points) on 16 vCPUs (Intel Xeon).", "Together these used 57 vCPU-minutes."]}}